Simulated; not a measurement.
{"formula": "TiRh6Ir", "space_group": "Fm-3m", "property": "Mössbauer parameters", "of": {"nucleus": "193Ir"}, "method": {"name": "r²SCAN", "program": "dft", "known_error": "In our tests its isomer shifts missed 7 measured ones by 0.12 mm/s on average, of a range of 2.5, but none was in an alloy."}, "notes": ["The parameters are for atoms at rest. They are calculated with harder PAW data than usual. Velocities are for the γ ray of 73 keV.", "The isomer shift is against Ir metal, from the density at the nucleus by a straight line that is fitted to the measured shifts of 7 sites. So few sites make the known error itself unsure, and five of them are complex ions, which we calculated in salts of our own choice.", "The values leave out spin–orbit coupling."], "structure": {"cell": {"a": 7.627}, "sites": [["Ti", "4a", 0, 0, 0], ["Rh", "24d", 0, 0.25, 0.25], ["Ir", "4b", 0.5, 0.5, 0.5]], "relaxed_in": "r²SCAN", "starting_structure": "a calculated one from the Open Quantum Materials Database"}, "values": {"sites": {"Ir": {"isomer_shift_mm_per_s": 0.73, "quadrupole_splitting_mm_per_s": 0}}}, "ground_state": {"method": "r²SCAN", "program": "dft", "energy_above_hull_meV_per_atom": 0, "magnetic_order": "none"}, "notes_on_the_results": {"notes": ["By Löwdin's projections, Ir's d orbitals hold 7.84 electrons. These counts move charge from anions to cations, so they compare only between sites with like neighbours, and to about 0.03 electron."]}, "run_times": {"this_property": ["r²SCAN single point with electric field gradients, 2 runs (8 atoms, 800 eV cutoff): 32 s (12×12×12 k-mesh) and 48 s (15×15×15 k-mesh) on 4 vCPUs (AMD EPYC).", "r²SCAN single point (8 atoms, 9×9×9 k-mesh): 9 s on 4 vCPUs (AMD EPYC).", "Together these used 5.9 vCPU-minutes."]}}